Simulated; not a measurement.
{"formula": "Y2O2(O2)", "space_group": "C2/m", "property": "surface energy and band edges", "of": {"face": "(0 1 0)", "termination": "YO2, with YO2 at 1.88 Å beneath it as cut"}, "method": {"name": "r²SCAN on a slab, with HSE06 for the band edges that are marked so", "program": "dft", "known_error": "In our tests on ten faces, ionisation energies were on average 0.4 eV off in HSE06 and 0.8 in r²SCAN, and up to 1.1 and 1.7 too low (MgO), and seven faces' affinities 0.3 and 0.4 eV off on average, and up to 0.9 and 1.2; the surface energy is untested."}, "notes": ["The band edges are the crystal's own, and leave out the face's states in the gap.", "The cut breaks 19.4 Y–O (2.27 to 2.42 Å) bonds per nm², for the two new faces together.", "The slab is bare and stoichiometric. A learned potential (PET-OMat) chose its cut and starting positions, from which r²SCAN relaxed it, with its middle held. A reconstruction may have been missed.", "The remaining notes are on the crystal's structure and ground state.", "The gap in r²SCAN is typically 20 to 30% too narrow, by our tests."], "caution": "Some of these results are doubtful; see the notes after them.", "values": {"surface_energy_J_per_m2": 1.48, "ionisation_energy_eV": 4.8, "electron_affinity_eV": 0.44, "ionisation_energy_hse06_eV": 5.6, "electron_affinity_hse06_eV": -0.14, "gap_at_face_eV": 3.28, "filled_surface_states_above_valence_top_eV": 0.56, "empty_surface_states_below_conduction_bottom_eV": 0.53, "tensile_surface_stress_averaged_over_directions_N_per_m": 1.1, "outer_atoms_move_out_from_slab_middle_A": {"Y": -0.14, "O": -0.02}}, "structure": {"cell": {"a": 6.697, "b": 3.751, "c": 6.188, "beta": 96.79}, "sites": [["Y", "4i", 0.1875, 0, 0.2294], ["O", "4i", 0.1477, 0, 0.8546], ["O", "4i", 0.4104, 0, 0.559]], "relaxed_in": "r²SCAN", "starting_structure": "a calculated one from the Open Quantum Materials Database", "slab": {"atoms": 54, "thickness_A": 16.9, "surface_cell": {"a": 6.19, "b": 6.7, "gamma": 83.2}}}, "ground_state": {"method": "r²SCAN", "program": "dft", "energy_above_hull_meV_per_atom": 1, "magnetic_order": "none"}, "notes_on_the_results": {"notes": ["The lowest of the face's empty states lies only 0.97 eV under the vacuum level, and so may reach well outside the face."]}, "run_times": {"this_property": ["The learned potential PET-OMat, first guess at the structure, which DFT may not use (6 atoms): 9 s on 4 vCPUs (AMD EPYC).", "The learned potential PET-OMat, screening and relaxations of candidate slabs, 3 runs (at most 128 atoms): from 31 s (1 face) to 2.0 min (14 faces) on 16 vCPUs, summing to 3.5 min.", "r²SCAN relaxation in a fixed cell (30 atoms, 15 k-points, cell with vacuum, 7 steps): 69 s on 4 vCPUs (Intel Xeon Platinum 8259CL).", "r²SCAN relaxation in a fixed cell, 5 runs (cell with vacuum): from 8 s (18 atoms, 25 k-points, 6 steps) to 19 s (54 atoms, 9 k-points, 5 steps) on 16 vCPUs (AMD EPYC), summing to 64 s.", "r²SCAN single point, 10 runs: from 4 s (6 atoms, 144 k-points) to 76 s (30 atoms, 18 k-points, cell with vacuum) on 4 vCPUs, summing to 4.0 min.", "r²SCAN single point, 2 runs (cell with vacuum): 14 s (42 atoms, 18 k-points) and 14 s (54 atoms, 12 k-points) on 16 vCPUs (AMD EPYC).", "r²SCAN single point with band energies, 3 runs (cell with vacuum): from 11 s (24 atoms, 36 k-points, bands at 34 k-points) to 31 s (54 atoms, 12 k-points, bands at 20 k-points) on 16 vCPUs (AMD EPYC), summing to 69 s.", "r²SCAN single point with band energies, 2 runs (6 atoms, bands at 1 k-point): 6 s (75 k-points) and 7 s (108 k-points) on 4 vCPUs (AMD EPYC).", "HSE06 single point with band energies (6 atoms, 75 k-points, bands at 10 k-points): 8 s on 16 vCPUs (AMD EPYC).", "HSE06 single point, 3 runs (cell with vacuum): from 36 s (18 atoms, 16 k-points) to 5.6 min (30 atoms, 8 k-points) on 16 vCPUs (AMD EPYC), summing to 9.2 min.", "Together these used 4.5 vCPU-hours.", "These runs were for 3 cuts of its faces together."]}}